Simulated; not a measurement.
{"formula": "LiLaCe2N4", "space_group": "Cmcm", "property": "relaxed structure and formation energy", "method": {"name": "r²SCAN", "program": "dft", "known_error": "On compounds other than oxides and halides in our tests, it missed measured formation enthalpies by 0.06 eV per atom and volumes by 1.6% on average. Its competing phases and elements may have used any of our builds. Put on one zero, their energies agreed within 0.13 meV per atom in nine of ten, but about one magnetic run in fifty ended in another state."}, "notes": ["A learned potential took the relaxation's first steps, and DFT finished it. No distortion of lower symmetry was looked for, except any that an order of spins or orbitals brings, so the crystal may be unstable against one.", "The hull is built from a list of measured and predicted phases of these elements, in the same method. Most of those were relaxed by a learned potential and then loosely by DFT, which in a few left the potential's cell as it was.", "A label such as N1 counts that element's sites, in the structure's order.", "The formation energy is relative to bcc Li, double hcp La, fcc Ce and N₂ molecules.", "Our list of phases has no other structure of this formula, so none was compared."], "values": {"formation_energy_eV_per_atom": -1.463, "energy_above_hull_meV_per_atom": 0, "cohesive_energy_eV_per_atom": 5.54, "band_gap_eV": 1.1, "gap_is_direct": false, "least_direct_gap_eV": 1.35, "density_g_per_cm3": 6.72, "volume_Å3_per_atom": 14.89, "magnetic_order": "none", "dimensions_of_bonding": 3, "is_polar": false, "nearest_neighbours_Å": {"Li–N": 1.97, "Ce–N": 2.31, "La–N": 2.53}, "neighbours": {"Li": "4 N (2 at 1.97 and 2 at 2.19 Å) [LiN₄ tetrahedron, uneven bonds]", "La": "8 N (2 at 2.53, 4 at 2.86 and 2 at 3.12 Å, the nearest two 90° apart), 3 Li (1 at 3.06 and 2 at 3.25 Å), 2 La at 3.57 Å and 10 Ce (2 at 3.78, 4 at 3.93 and 4 at 3.99 Å)", "Ce": "6 N at 2.31 to 2.44 Å, 2 Li at 2.87 Å, 5 Ce (1 at 3.34, 2 at 3.53 and 2 at 3.57 Å) and 5 La (1 at 3.78, 2 at 3.93 and 2 at 3.99 Å) [CeN₆ octahedron, angles 84 to 96°]", "N1": "4 Ce at 2.44 Å and 2 La at 3.12 Å", "N2": "2 Li at 2.19 Å, 2 Ce at 2.40 Å and 2 La at 2.53 Å", "N3": "1 Li at 1.97 Å, 3 Ce (1 at 2.31 and 2 at 2.41 Å) and 2 La at 2.86 Å"}, "shortest_distances_of_other_pairs_Å": {"Li–Li": 3.57}, "lowest_mixture_of_other_formulas": [{"formula": "Ce3N4", "space_group": "R-3m", "share_of_atoms": 0.438, "formation_energy_eV_per_atom": -1.582, "structure_is_by_analogy": true}, {"formula": "Li2CeN2", "space_group": "P-3m1", "share_of_atoms": 0.312, "formation_energy_eV_per_atom": -1.121, "structure_is_from": "the Materials Project"}, {"formula": "LaN", "space_group": "I4mm", "share_of_atoms": 0.25, "formation_energy_eV_per_atom": -1.531, "structure_is_from": "our own calculations"}], "energy_above_that_mixture_meV_per_atom": -38}, "structure": {"cell": {"a": 3.57, "b": 11.562, "c": 11.541}, "sites": [["Li", "4c", 0, 0.162, 0.25], ["La", "4c", 0, 0.897, 0.25], ["Ce", "8f", 0, 0.368, 0.5582], ["N", "4a", 0, 0, 0], ["N", "4c", 0, 0.5519, 0.25], ["N", "8f", 0, 0.2618, 0.1118]], "relaxed_in": "r²SCAN", "before_relaxation": {"source": "a calculated one from the Alexandria database", "space_group": "Cmcm", "cell": {"a": 3.578, "b": 11.589, "c": 11.598}, "sites": [["Li", "4c", 0, 0.1597, 0.25], ["La", "4c", 0, 0.8968, 0.25], ["Ce", "8f", 0, 0.3681, 0.5581], ["N", "4a", 0, 0, 0], ["N", "4c", 0, 0.5493, 0.25], ["N", "8f", 0, 0.2605, 0.1114]]}}, "notes_on_the_results": {"notes": ["Through its 4 N, Li shares edges with 3 La and 4 Ce, and corners with 2 Li (Li–N–Li 109°), 2 La and 2 Ce. Through its 8 N, La shares faces with 2 La, edges with 3 Li and 10 Ce, and corners with 2 Li, 2 La and 4 Ce. Through its 6 N, Ce shares edges with 2 Li, 5 La and 5 Ce, and corners with 1 Li, 2 La and 3 Ce (Ce–N–Ce 135 to 180°).", "The LaN in the mixture lies 12 meV per atom below a measured form, which is in space group Fm-3m (COD 1537959).", "The relaxed crystal is itself among the listed phases, one from Alexandria.", "No moments survive from a start with parallel spins.", "The band gap is indirect, from the zone-boundary point k = (0.5, 0.5, 0) to the zone-boundary point k = (0, 1, 0). The least direct gap lies at the zone-boundary point k = (0, 1, 0). Here k is in the reciprocal axes of the conventional cell.", "At its size, the gap in r²SCAN is typically 20 to 40% too narrow, by our tests, and can be under half the real one."]}, "run_times": {"relaxation_and_ground_state": ["The learned potential PET-MAD, first guess at the structure, which DFT may not use (16 atoms): 19 s on 4 vCPUs (AMD EPYC).", "r²SCAN single point, 2 runs (16 atoms): 31 s (192 k-points) and 33 s (48 k-points, spin-polarised) on 4 vCPUs (Intel Xeon).", "r²SCAN relaxation (16 atoms, 80 k-points, 7 steps): 10 s on 16 vCPUs (Intel Xeon).", "r²SCAN single point with band energies (16 atoms, 48 k-points, bands at 70 k-points): 6 s on 16 vCPUs (AMD EPYC).", "r²SCAN single point with band energies (16 atoms, 48 k-points, bands at 14 k-points): 24 s on 4 vCPUs (Intel Xeon).", "Together these used 11 vCPU-minutes."]}}